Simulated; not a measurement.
{"formula": "RhZn", "space_group": "C2/m", "property": "Bader charges", "method": {"name": "r²SCAN, with Bader's analysis of the density", "program": "our DFT code", "known_error": "In our tests on over 100 crystals, our DFT code's and VASP's mean charges of an element differed by 0.01 e in the median, and by about 0.3 e at most, in perchlorates, where our DFT code's match a calculation with all the electrons."}, "notes": ["A Bader charge is not an oxidation state: in a salt it's usually smaller, and in an alloy it also counts how the atoms share the space.", "Our own script averages the atoms' charges, and gives any maximum of the density on a bond between two like atoms of a non-metal or metalloid to those atoms.", "Electrons between the atoms, as in an electride, count as an atom's unless the density has a maximum there."], "structure": {"cell": {"a": 9.501, "b": 2.792, "c": 4.427, "beta": 112.55}, "sites": [["Rh", "4i", 0.1306, 0, 0.2983], ["Zn", "4i", 0.3821, 0, 0.2053]], "relaxed_in": "r²SCAN", "starting_structure": "a calculated one from the Alexandria database"}, "values": {"mean_charges_e": {"Rh": -0.43, "Zn": 0.43}, "mean_basin_volumes_Å3": {"Rh": 16.0, "Zn": 11.1}}, "ground_state": {"method": "r²SCAN", "program": "our DFT code", "energy_above_hull_meV_per_atom": 77, "magnetic_order": "none"}, "notes_on_the_results": {"notes": ["The remaining notes are on the crystal's structure and ground state.", "The crystal lies 77 meV per atom above another structure of this formula, one from the Materials Project in space group Pm-3m."]}, "run_times": {"this_property": ["Our DFT code, r²SCAN single point with Bader charges (4 atoms, 4,096 k-points): 24 s on 16 vCPUs (Intel Xeon)."]}}